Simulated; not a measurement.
{"material": "Hf0.5Zr0.5O2 with Gd on 6.25% of the cation sites and compensating vacancies on 1.56% of the O sites, as a (001) film at -2% biaxial strain", "series": ["Hf0.5Zr0.5O2 with 2 X on cation sites and 1 anion vacancy, in a cell of 32 formula units, as a (001) film at -2% strain: the element X changes", "Hf0.5Zr0.5O2 with 2 Gd on cation sites and 1 anion vacancy, in a cell of 32 formula units, as a (001) film: the strain changes", "Fluorite oxides with 2 Gd on cation sites and 1 anion vacancy, in a cell of 32 formula units, as a (001) film at -2% strain: the host changes", "Hf0.5Zr0.5O2 with 2n Gd on cation sites and n anion vacancies, in a cell of 32 formula units, as a (001) film at -2% strain: the number n changes"], "method": "Plane-wave PAW DFT in our DFT code, with static nuclei, in a neutral periodic cell of 32 formula units, Hf15Zr15Gd2O63. Structures were searched with the learned potential PET-MAD, which also proposed the steps, and relaxed on r²SCAN+rVV10's forces at the k-point (¼, ¼, ¼). Values in r²SCAN, PBEsol and LDA are each relaxed again in that functional, on its own lattice, and HSE06's are single points on the r²SCAN+rVV10 structures. Energies, gaps and charges are taken on four k-points that include Γ, after a search for lower electronic states, which also tries spin in the main method, and in the others if the gap is narrow. A gap is between the last filled and the first empty level there, a defect's included. The smooth cutoff is centred at 570 eV, or 510 eV in HSE06. The film is a bulk cell with no surfaces, whose plane is held at this strain from the same composition's stress-free polar phase (positive is tensile). It can stretch and shear out of that plane. The polar phase's long axis is a, its polar and spacer layers alternate along b, and its polar axis is c. Space groups are those of the pure oxides. The starting state was tested for a plateau by relaxing its atoms further, towards 0.001 eV/Å, and then its cell if they moved, and any fall of over 0.5 meV per formula unit was kept. The reversed states and any minimum on a route weren't tested so. The cations are in one fixed quasi-random arrangement. The 4f shell of Gd is held in the core. Coordinations are Hoppe's effective ones, with their weighted bond lengths. The dopants' and vacancies' sites aren't searched again in the reversed state, so it can differ in energy. Uniform reversal is a climbing elastic band on which the rows of anions along c are held in step, as is the ions' net shift along a and b. The atoms are otherwise free. A barrier is its top over the starting state. That top wasn't tested for a second unstable direction, so a lower way may lie beside it. The polarisation is half the charge that a reversal moves along c, by Berry phases. Those phases, and the images' and the reversed state's energies, are at (¼, ¼, ¼). The steepest slope is the field along c at which the band's own path would run downhill throughout. Nothing is relaxed in a field, so it only estimates the intrinsic coercive field. Real films switch by nuclei and moving walls, at lower fields. The free path holds no atoms, and its barrier depends on the cell's size. It was searched with PET-MAD, on which its way between the saddles rests. The other methods have only the saddle that is highest in the main one.", "known_errors": ["The checks against measurements give mean differences, for r²SCAN+rVV10 unless another method is named. Our marks were set beforehand. A value's is in brackets, and changes between compositions or stresses have to be within 50% of their size, with 80% going the right way.", "The polarisation by the tetragonal route, against spontaneous ones inferred from Y-doped HfO2 films: 12% off on 3 values (mark 20%). This met our marks.", "That polarisation, against √3 times the remanent one of (111) HfO2 films with Ce, Y or Zr: 2.1 times as large on 5 values (mark 20%); the changes are 46% off; 2 of 2 go the right way. This missed our marks. A remanent value counts only the part of a film that is polar and switches.", "The steepest slope of a uniform reversal's energy against its polarisation, on the route where it's least, against the coercive fields along c of (111) HfO2 films with Ce, Y or Zr: 7.7 times as large on 5 values (mark 50%). This missed our marks. Films switch by nuclei and moving walls.", "Barriers have no measured values. Other dopants weren't checked, nor the effects of vacancies or strain.", "VASP's r²SCAN+rVV10 differs by 4% on 22 barriers (of 74 meV per formula unit on average).", "In undoped crystals, on 24 barriers (of 106 meV per formula unit on average), the differences from the RPA are 5% for r²SCAN+rVV10, 7% for r²SCAN, 5% for PBEsol, 9% for LDA and 12% for HSE06.", "The free path is searched twice, the second time harder, and the lower sound one is kept. ", "Our DFT code warns that the Berry phases' mesh is coarse, but 2×2×4 k-points changed 15 polarisations by 0.3% at most.", "Another quasi-random arrangement of the dopants changed 48 uniform barriers by 11% on average, and 37 meV per formula unit at most."], "doubts": ["Some of these results are doubtful; see the notes after them."], "starting_state": {"r²SCAN+rVV10": {"a_b_c_A": [5.163, 4.957, 5.165], "angles_deg": [89.6, 90.0, 90.0], "volume_per_cation_site_A3": 33.05, "by_element": {"Gd": {"coordination": 6.4, "bond_A": 2.279, "bader_charge_e": 2.19}, "Hf": {"coordination": 6.7, "bond_A": 2.116, "bader_charge_e": 2.72}, "Zr": {"coordination": 6.6, "bond_A": 2.126, "bader_charge_e": 2.68}, "O": {"coordination": 3.4, "bond_A": 2.125, "bader_charge_e": -1.36}}, "mean_anion_shifts_from_fluorite_A": {"tetragonal_along_a": 0.334, "polar_along_c": 0.287, "antipolar_along_c": 0.285}, "mean_stress_in_the_plane_GPa": -9.6}, "gap_eV": {"r²SCAN+rVV10": 3.79, "HSE06": 4.89}}, "uniform_reversal": {"by the tetragonal structure": {"motion": "The threefold oxygens go back through their fluorite sites, and the same layers end polar.", "barrier_meV_per_formula_unit": {"r²SCAN+rVV10": 47.7, "r²SCAN": 47.6, "PBEsol": 42.9, "LDA": 37.2, "HSE06": 44.0}, "polarisation_uC_per_cm2": {"r²SCAN+rVV10": 54.0, "r²SCAN": 52.7, "PBEsol": 54.2, "LDA": 55.1}, "steepest_slope_as_a_field_there_and_back_MV_per_cm": {"r²SCAN+rVV10": [10.8, 6.5], "r²SCAN": [10.8, 6.5], "PBEsol": [10.0, 6.1], "LDA": [9.0, 7.4]}, "reversed_state's_energy_meV_per_formula_unit": {"r²SCAN+rVV10": 24.6, "r²SCAN": 24.0, "PBEsol": 21.9, "LDA": 21.5}, "r²SCAN+rVV10": {"tetragonal_minimum": "yes", "anions'_mean_travel_against_the_cations_A": 0.557, "effective_charge_of_an_anion_over_that_travel_e": -2.03, "images": {"charge_switched_uC_per_cm2": [0.0, 6.8, 13.9, 21.4, 29.2, 41.1, 52.2, 63.8, 74.0, 82.2, 92.6, 100.9, 108.0], "energy_meV_per_formula_unit": [0.0, 7.1, 22.5, 35.9, 40.8, 32.4, 24.6, 32.2, 43.6, 47.5, 40.9, 29.9, 24.6], "largest_force_left_eV_per_A": 0.07}}, "top": {"r²SCAN+rVV10": {"a_b_c_A": [5.163, 4.957, 5.163], "angles_deg": [91.2, 90.0, 90.0], "volume_per_cation_site_A3": 33.03, "by_element": {"Gd": {"coordination": 7.0, "bond_A": 2.287, "bader_charge_e": 2.2}, "Hf": {"coordination": 6.5, "bond_A": 2.113, "bader_charge_e": 2.73}, "Zr": {"coordination": 6.6, "bond_A": 2.132, "bader_charge_e": 2.69}, "O": {"coordination": 3.3, "bond_A": 2.13, "bader_charge_e": -1.36}}, "mean_anion_shifts_from_fluorite_A": {"tetragonal_along_a": 0.266, "polar_along_c": -0.13, "antipolar_along_c": -0.108}, "mean_stress_in_the_plane_GPa": -9.7}, "gap_eV": {"r²SCAN+rVV10": 4.06, "HSE06": 5.18}}}, "with the layers changing roles": {"motion": "The spacer layers turn polar as the polar ones turn into spacers. Halfway is the Pbcn structure, or the tetragonal one where the antipolar shift vanishes.", "barrier_meV_per_formula_unit": {"r²SCAN+rVV10": 53.6, "r²SCAN": 53.4, "PBEsol": 48.6, "LDA": 43.3, "HSE06": 48.7}, "polarisation_uC_per_cm2": {"r²SCAN+rVV10": 55.0, "r²SCAN": 53.0, "PBEsol": 54.4, "LDA": 55.5}, "steepest_slope_as_a_field_there_and_back_MV_per_cm": {"r²SCAN+rVV10": [11.2, 7.4], "r²SCAN": [11.3, 7.1], "PBEsol": [10.4, 6.7], "LDA": [9.4, 6.0]}, "reversed_state's_energy_meV_per_formula_unit": {"r²SCAN+rVV10": 26.0, "r²SCAN": 25.3, "PBEsol": 25.0, "LDA": 26.2}, "antipolar_shift_near_halfway_A": {"r²SCAN+rVV10": 0.01, "r²SCAN": 0.01, "PBEsol": 0.01, "LDA": 0.01}, "r²SCAN+rVV10": {"anions'_mean_travel_against_the_cations_A": 0.567, "effective_charge_of_an_anion_over_that_travel_e": -2.03, "images": {"charge_switched_uC_per_cm2": [0.0, 4.5, 9.1, 13.9, 18.9, 24.5, 30.6, 37.2, 44.3, 51.8, 60.5, 67.8, 74.0, 79.8, 85.6, 91.2, 96.2, 101.0, 105.7, 110.1], "energy_meV_per_formula_unit": [0.0, 3.2, 11.5, 22.4, 33.2, 41.2, 44.4, 42.3, 37.1, 33.0, 36.4, 44.9, 51.4, 53.6, 52.4, 48.1, 41.9, 34.5, 28.5, 26.0], "largest_force_left_eV_per_A": 0.07}}, "top": {"r²SCAN+rVV10": {"a_b_c_A": [5.163, 4.957, 5.16], "angles_deg": [90.0, 90.7, 90.0], "volume_per_cation_site_A3": 33.01, "by_element": {"Gd": {"coordination": 7.0, "bond_A": 2.288, "bader_charge_e": 2.19}, "Hf": {"coordination": 6.5, "bond_A": 2.114, "bader_charge_e": 2.73}, "Zr": {"coordination": 6.6, "bond_A": 2.13, "bader_charge_e": 2.69}, "O": {"coordination": 3.3, "bond_A": 2.128, "bader_charge_e": -1.36}}, "mean_anion_shifts_from_fluorite_A": {"tetragonal_along_a": 0.265, "polar_along_c": -0.115, "antipolar_along_c": 0.113}, "mean_stress_in_the_plane_GPa": -10.0}, "gap_eV": {"r²SCAN+rVV10": 4.03, "HSE06": 5.14}}}, "across the cation planes": {"motion": "The threefold oxygens go on through a plane of cations, by the Pbcm structure. That moves charge the opposite way to the other two routes.", "barrier_meV_per_formula_unit": {"r²SCAN+rVV10": 132.7, "r²SCAN": 141.6, "PBEsol": 132.6, "HSE06": 155.9}, "polarisation_uC_per_cm2": {"r²SCAN+rVV10": 65.2, "r²SCAN": 66.1, "PBEsol": 65.6, "LDA": 66.5}, "steepest_slope_as_a_field_there_and_back_MV_per_cm": {"r²SCAN+rVV10": [18.1, 16.8], "r²SCAN": [18.5, 17.5], "PBEsol": [18.6, 17.6]}, "reversed_state's_energy_meV_per_formula_unit": {"r²SCAN+rVV10": 2.9, "r²SCAN": 3.1, "PBEsol": 2.7, "LDA": 2.5}, "no_field": "In LDA the band takes another way, or is too irregular for one.", "r²SCAN+rVV10": {"anions'_mean_travel_against_the_cations_A": 0.693, "effective_charge_of_an_anion_over_that_travel_e": -1.97, "images": {"charge_switched_uC_per_cm2": [0.0, 8.3, 18.3, 30.5, 45.4, 61.8, 81.1, 97.9, 111.6, 122.5, 130.4], "energy_meV_per_formula_unit": [0.0, 9.9, 44.2, 85.6, 120.9, 132.6, 123.5, 88.5, 42.8, 11.9, 2.9], "largest_force_left_eV_per_A": 0.06}}, "top": {"r²SCAN+rVV10": {"a_b_c_A": [5.163, 4.957, 5.124], "angles_deg": [90.1, 90.0, 90.0], "volume_per_cation_site_A3": 32.79, "by_element": {"Gd": {"coordination": 6.3, "bond_A": 2.299, "bader_charge_e": 2.19}, "Hf": {"coordination": 6.3, "bond_A": 2.105, "bader_charge_e": 2.71}, "Zr": {"coordination": 6.1, "bond_A": 2.117, "bader_charge_e": 2.67}, "O": {"coordination": 3.1, "bond_A": 2.108, "bader_charge_e": -1.35}}, "mean_anion_shifts_from_fluorite_A": {"tetragonal_along_a": 0.37, "polar_along_c": 0.613, "antipolar_along_c": 0.613}, "mean_stress_in_the_plane_GPa": -6.3}, "gap_eV": {"r²SCAN+rVV10": 3.76, "HSE06": 4.85}}}}, "easiest_uniform_route": {"r²SCAN+rVV10": "by the tetragonal structure", "r²SCAN": "by the tetragonal structure", "PBEsol": "by the tetragonal structure", "HSE06": "by the tetragonal structure"}, "lowest_free_path_found": {"search": "PET-MAD relaxed 14 paths, towards 3 reversed states. The one that was kept, by its r²SCAN+rVV10 top, began as the route across the cation planes, taken by single rows of oxygen. It has 9 high summits in PET-MAD, of which r²SCAN+rVV10 refined 3.", "barrier_meV_per_formula_unit": {"r²SCAN+rVV10": 28.9, "r²SCAN": 28.3, "PBEsol": 27.2, "LDA": 30.6, "HSE06": 30.7}, "PET-MAD": {"deepest_well_on_the_way_under_both_polar_states_meV_per_formula_unit": 31}, "r²SCAN+rVV10": {"barrier_eV_per_cell": 0.92, "barrier_over_the_lowest_uniform_one": 0.61, "rows_of_oxygen_at_the_top": {"under a fifth of the way": 0, "on their way": 3, "over four fifths of the way": 5}}, "top": {"r²SCAN+rVV10": {"a_b_c_A": [5.163, 4.957, 5.19], "angles_deg": [92.5, 90.3, 90.0], "volume_per_cation_site_A3": 33.18, "by_element": {"Gd": {"coordination": 6.4, "bond_A": 2.277, "bader_charge_e": 2.19}, "Hf": {"coordination": 6.5, "bond_A": 2.109, "bader_charge_e": 2.71}, "Zr": {"coordination": 6.6, "bond_A": 2.127, "bader_charge_e": 2.68}, "O": {"coordination": 3.3, "bond_A": 2.12, "bader_charge_e": -1.35}}, "mean_anion_shifts_from_fluorite_A": {"tetragonal_along_a": 0.296, "polar_along_c": 0.868, "antipolar_along_c": 0.863}, "mean_stress_in_the_plane_GPa": -8.7}, "gap_eV": {"r²SCAN+rVV10": 4.02, "HSE06": 5.13}}}, "changes": {"from": "Hf0.5Zr0.5O2 with Gd on 6.25% of the cation sites and compensating vacancies on 1.56% of the O sites, as a (001) film at 0% biaxial strain", "the barrier to uniform reversal by the tetragonal structure, in meV per formula unit": {"r²SCAN+rVV10": -2.3, "r²SCAN": -5.1, "PBEsol": -4.2, "LDA": -4.6, "HSE06": -4.0, "methods_agree_on_the_sign": "yes"}, "the barrier to uniform reversal with the layers changing roles, in meV per formula unit": {"r²SCAN+rVV10": 3.0, "LDA": -2.4, "HSE06": 2.2, "methods_agree_on_the_sign": "no among these, but there is no value in r²SCAN and PBEsol", "note": "The other case's record lists a doubt on this."}, "the barrier to uniform reversal across the cation planes, in meV per formula unit": {"r²SCAN+rVV10": -12.6, "r²SCAN": -15.3, "PBEsol": -15.0, "HSE06": -18.6, "methods_agree_on_the_sign": "yes among these, but there is no value in LDA"}, "the barrier on the lowest free path found, in meV per formula unit": {"r²SCAN+rVV10": -4.8, "r²SCAN": -4.9, "PBEsol": -3.8, "LDA": -3.0, "HSE06": -4.1, "methods_agree_on_the_sign": "yes", "note": "The other case's record lists a doubt on this."}, "the polarisation that reverses by the tetragonal structure, in μC/cm²": {"r²SCAN+rVV10": 5.5, "r²SCAN": 6.0, "PBEsol": 5.2, "LDA": 4.3, "methods_agree_on_the_sign": "yes"}, "the polarisation that reverses across the cation planes, in μC/cm²": {"r²SCAN+rVV10": -1.0, "r²SCAN": -1.5, "PBEsol": -0.7, "LDA": 0.2, "methods_agree_on_the_sign": "too close to tell"}}, "r²SCAN+rVV10_structure_at_the_top_by_the_tetragonal_structure": {"cell_A": [[10.327, 0.0, 0.0], [0.0, 9.913, 0.0], [-0.005, -0.221, 10.324]], "fractional_positions": {"Gd": "0.9917 0.0047 0.0245; 0.2527 0.5051 0.2777", "Hf": "0.9879 0.0090 0.5305; 0.0048 0.2529 0.7773; 0.9908 0.5036 0.5257; 0.0147 0.7505 0.2771; 0.2382 0.2434 0.5317; 0.2372 0.7412 0.5289; 0.5143 0.2405 0.2852; 0.5015 0.2518 0.7795; 0.5125 0.5114 0.0140; 0.4920 0.5073 0.5267; 0.5123 0.7401 0.2776; 0.7538 0.0121 0.7778; 0.7337 0.2469 0.0344; 0.7378 0.2447 0.5332; 0.7384 0.7551 0.0270", "Zr": "0.0160 0.2446 0.2791; 0.9939 0.5099 0.0283; 0.0059 0.7474 0.7771; 0.2552 0.0015 0.2745; 0.2535 0.0013 0.7725; 0.2381 0.2396 0.0129; 0.2533 0.5061 0.7776; 0.2440 0.7517 0.0230; 0.4944 0.0034 0.0231; 0.4873 0.0056 0.5261; 0.5047 0.7519 0.7710; 0.7639 0.0083 0.2826; 0.7627 0.5051 0.2777; 0.7588 0.5090 0.7762; 0.7415 0.7472 0.5254", "O": "0.1454 0.1251 0.1502; 0.1083 0.1070 0.3977; 0.1371 0.1125 0.6456; 0.1139 0.1273 0.8905; 0.1105 0.3703 0.1323; 0.1573 0.3533 0.3940; 0.0853 0.3598 0.6314; 0.1549 0.3676 0.8802; 0.1404 0.6254 0.1365; 0.1056 0.6186 0.4021; 0.1400 0.6107 0.6471; 0.1087 0.6197 0.8940; 0.1030 0.8672 0.1460; 0.1748 0.8543 0.3799; 0.0837 0.8584 0.6264; 0.1526 0.8666 0.8830; 0.3889 0.1634 0.1464; 0.3592 0.1373 0.4051; 0.3880 0.1336 0.6561; 0.3577 0.1233 0.8980; 0.4193 0.3900 0.3758; 0.3418 0.3850 0.6357; 0.3977 0.3743 0.9112; 0.3995 0.6185 0.1454; 0.3698 0.6473 0.4095; 0.3882 0.6319 0.6529; 0.3630 0.6271 0.9000; 0.3396 0.9032 0.1168; 0.4234 0.9018 0.3603; 0.3371 0.8887 0.6218; 0.4010 0.8833 0.8754; 0.6375 0.1099 0.1507; 0.6133 0.1094 0.4041; 0.6346 0.1195 0.6528; 0.6032 0.1304 0.9002; 0.5758 0.3626 0.1356; 0.6718 0.3515 0.3784; 0.5873 0.3644 0.6372; 0.6529 0.3785 0.8924; 0.6510 0.6144 0.1417; 0.6104 0.6055 0.3938; 0.6400 0.6163 0.6430; 0.6117 0.6292 0.8906; 0.5782 0.8511 0.1237; 0.6682 0.8501 0.3703; 0.5853 0.8626 0.6283; 0.6504 0.8801 0.8897; 0.8805 0.1480 0.1588; 0.8628 0.1407 0.4081; 0.8873 0.1415 0.6529; 0.8499 0.1492 0.8972; 0.8389 0.3972 0.1170; 0.9189 0.3988 0.3672; 0.8361 0.3965 0.6208; 0.9113 0.4020 0.8688; 0.8964 0.6374 0.1567; 0.8601 0.6363 0.4050; 0.8896 0.6383 0.6520; 0.8581 0.6403 0.9061; 0.8342 0.8894 0.1323; 0.9194 0.8968 0.3742; 0.8282 0.9047 0.6148; 0.8970 0.8922 0.8582"}}, "notes_on_the_results": {"doubts": ["In LDA the band across the cation planes settled on another way than in r²SCAN+rVV10, so its top (126.5 meV per formula unit) isn't counted as this route's barrier.", "In PET-MAD the free path passes through a structure 31 meV per formula unit below both polar states. The barrier that is given counts from the start, and the climb out of that structure is larger."]}, "run_times": ["tighter r²SCAN+rVV10 relaxations of the phases in our DFT code, 6 runs (95 atoms): 62 to 144 s each on 8 vCPUs (AMD EPYC, Intel Xeon).", "one route's r²SCAN+rVV10 relaxations and elastic bands in our DFT code, with starts and steps from PET-MAD, 3 runs (95 atoms): 1,148 to 2,352 s each on 8 vCPUs (Intel Xeon).", "a search for paths with PET-MAD, and its r²SCAN+rVV10 saddles in our DFT code, 2 runs (95 atoms): 1,138 to 1,567 s each on 16 vCPUs (AMD EPYC).", "r²SCAN+rVV10 single points in our DFT code, with a search for lower electronic states and Bader charges (95 atoms): 4,543 s on 8 vCPUs (Intel Xeon).", "the phases, bands and saddle relaxed again in r²SCAN, in our DFT code, with steps from PET-MAD (95 atoms): 3,788 s on 8 vCPUs (Intel Xeon).", "tighter r²SCAN relaxations of the phases in our DFT code (95 atoms): 261 s on 8 vCPUs (AMD EPYC).", "r²SCAN single points in our DFT code, with a search for lower electronic states (95 atoms): 1,240 s on 8 vCPUs (Intel Xeon).", "the phases, bands and saddle relaxed again in PBEsol, in our DFT code, with steps from PET-MAD (95 atoms): 1,717 s on 8 vCPUs (Intel Xeon).", "tighter PBEsol relaxations of the phases in our DFT code (95 atoms): 716 s on 8 vCPUs (Intel Xeon).", "PBEsol single points in our DFT code, with a search for lower electronic states (95 atoms): 1,891 s on 8 vCPUs (Intel Xeon).", "the phases, bands and saddle relaxed again in LDA, in our DFT code, with steps from PET-MAD (95 atoms): 3,678 s on 8 vCPUs (Intel Xeon).", "tighter LDA relaxations of the phases in our DFT code (95 atoms): 210 s on 8 vCPUs (Intel Xeon).", "LDA single points in our DFT code, with a search for lower electronic states (95 atoms): 420 s on 8 vCPUs (AMD EPYC).", "HSE06 single points in our DFT code, with a search for lower electronic states (95 atoms): 7,279 s on 16 vCPUs (Intel Xeon).", "r²SCAN+rVV10 single points in our DFT code, with a search for lower electronic states and Berry phases (95 atoms): 3,245 s on 8 vCPUs (Intel Xeon).", "r²SCAN single points in our DFT code, with a search for lower electronic states and Berry phases (95 atoms): 2,184 s on 8 vCPUs (AMD EPYC).", "PBEsol single points in our DFT code, with a search for lower electronic states and Berry phases (95 atoms): 1,553 s on 8 vCPUs (Intel Xeon).", "LDA single points in our DFT code, with a search for lower electronic states and Berry phases (95 atoms): 1,679 s on 8 vCPUs (Intel Xeon)."]}